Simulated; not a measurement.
{"property": "binding energies and charge levels of a defect pair", "host": "wurtzite ZnO", "formula": "ZnO", "space_group": "P6_3mc", "defect": "Cu on a site of Zn next to S on a site of O", "symbol": "Cu_Zn–S_O", "method": "The defects' values and the gaps are calculated by DFT, and not measured. The main ones are the hybrid HSE06's, with PBE0's and r²SCAN's beside them where those were obtained. The program is the DFT code (and for some runs version 0.2.0), a plane-wave PAW code, at 420 eV, with one mean-value k-point in each supercell. In every functional the cell is held at r²SCAN's lattice, and the host's sites and the distances between them are r²SCAN's. At each charge r²SCAN relaxed many starts in the small cell (sites, bonds made or broken, spins and random moves), and the best of those in the main cell. HSE06 then relaxed the best few at the charges that might be stable, with further starts where a carrier might settle on one atom. PBE0, whose gap is wider, relaxed HSE06's lowest states again. Charged cells have Kumagai and Oba's correction (Phys. Rev. B 89, 195205), by our own code, with the static permittivity. Band edges are the perfect crystal's in the same functional, a hybrid's from a coarse mesh plus r²SCAN's change to a fine one, and they aren't shifted to the measured gap. As a check of the size, r²SCAN's lowest structures were relaxed again in the large cell. There is no spin–orbit coupling, dispersion term or vibrational energy. Each run's spin is collinear and fixed. Open shells with no net spin were tried only on dangling bonds in a covalent crystal, or where some moments had turned over by themselves. Holes on separate anions were mostly tried only with parallel spins, so their net spin is undecided.", "known_error": "Against 60 measured levels of pairs, most of them in Si and none a deep one in an oxide, this method's HSE06 missed by 0.09 eV on average and by at most 0.42, so close levels or spins may be in the wrong order, and 14 of the 60 came out metastable or at or beyond a band's edge. Against 18 measured binding energies HSE06 missed by 0.21 eV on average and by at most 0.74, nearly always binding too strongly. Other functionals' values weren't checked against measurements. Levels in wide-gap oxides and nitrides are probably less sure, since they move with the share of exact exchange. The large cell moved about 95% of r²SCAN's levels and bindings by 0.09 eV or less, though it tends to move a layered host's further. Searching 61 defects again, with three times the random moves, found a lower state in HSE06 for 5 of them, by 0.2 to 0.5 eV, and at 7 of 183 stable charges.", "definitions": "The two parts are nearest neighbours of their kinds of site, and an interstitial lies beside its partner or on an atom beside it. A binding energy is the separate parts' energy less the pair's, so it's positive where they attract. At a fixed charge the parts share it in the cheapest way that their counted states allow, which may leave a hole (h⁺) or an electron (e⁻) to the crystal. At a given Fermi level each has its own stable charge, and electrons come and go at that level. A neutral defect is the lowest of its neutral state and its charged ones with their carriers given to the crystal, at the band's edge or self-trapped. Each charge has the lowest sites, shape and spin that were found for it, so a level may join states on unlike sites. Levels are thermodynamic. Stable charges, structures and unlabelled values are HSE06's. A level at or just beyond an edge is of a localised state, and may lie inside the real gap, above all where HSE06's is too narrow. Another functional's values are for the same charges, from its own valence band, and may lie outside its own gap. They're left out where no such state was obtained in it, or its lowest isn't counted. A state isn't counted if a carrier has over 30% of its weight spread on the far half of the atoms, so shallow, hydrogen-like levels are missing, and such a donor or acceptor shows as charged across the gap. Nor is one in which the host breaks down at an extreme charge, by joining its anions with more holes than the parts bring or by further atoms leaving their sites, though most that have a milder charge's shape do count, as do most pairs with v_O at +2. Such states weren't searched in full. A state's energy is its cell's less the perfect cell's, with its electrons exchanged at the valence band's top and no reservoir for its atoms. Its nearest atoms are in Å from its middle. An atom's moment is the spin in its share of the cell, which can be a neighbour's dangling bond's. A small v is a vacancy.", "notes_with_values_in_HSE06_unless_they_name_another_method": ["Some of these results are doubtful; see the notes after them."], "band_gap_eV": {"HSE06": 2.53, "PBE0": 3.21, "r2SCAN": 1.24}, "binding_energies": {"at_fixed_charge": [{"reaction": "Cu_Zn(+1) + S_O(+2) + h⁺ → Cu_Zn–S_O(+4)", "binding_eV": {"HSE06": 1.21}}, {"reaction": "Cu_Zn(+1) + S_O(0) + h⁺ → Cu_Zn–S_O(+2)", "binding_eV": {"HSE06": 0.93}}, {"reaction": "Cu_Zn(+1) + S_O(0) → Cu_Zn–S_O(+1)", "binding_eV": {"HSE06": 0.54, "PBE0": 0.54, "r2SCAN": 0.44, "r2SCAN_in_the_large_cell": 0.43}}, {"reaction": "Cu_Zn(0) + S_O(0) → Cu_Zn–S_O(0)", "binding_eV": {"HSE06": 0.23, "PBE0": 0.23, "r2SCAN": 0.34, "r2SCAN_in_the_large_cell": 0.33}}], "by_fermi_level_in_HSE06": [{"fermi_level": "the valence band's top", "reaction": "Cu_Zn(+1) + S_O(+2) → Cu_Zn–S_O(+4) + e⁻", "doubt": "Undecided, since in HSE06 it would move by +0.5 eV with the rearranged states that aren't counted.", "binding_eV": {"HSE06": 1.21}}, {"fermi_level": "mid-gap", "reaction": "Cu_Zn(0) + S_O(0) → Cu_Zn–S_O(0)", "binding_eV": {"HSE06": 0.23}}, {"fermi_level": "the conduction band's bottom", "reaction": "Cu_Zn(0) + S_O(0) → Cu_Zn–S_O(0)", "binding_eV": {"HSE06": 0.23}}], "between_neutral_defects_in_HSE06": {"binding_eV": {"HSE06": 0.23}, "with_their_carriers_in_the_crystal": []}}, "stable_charges_in_HSE06": [4, 2, 1, 0], "charge_transition_levels": [{"transition": "(+4/+2)", "above_valence_band_eV": {"HSE06": 0.22, "PBE0": 0.59, "r2SCAN": -0.72, "r2SCAN_in_the_large_cell": -0.69}, "below_conduction_band_in_HSE06_eV": 2.31}, {"transition": "(+2/+1)", "above_valence_band_eV": {"HSE06": 0.4, "PBE0": 0.77, "r2SCAN": -1.05, "r2SCAN_in_the_large_cell": -1.04}, "below_conduction_band_in_HSE06_eV": 2.14}, {"transition": "(+1/0)", "above_valence_band_eV": {"HSE06": 0.5, "PBE0": 0.86, "r2SCAN": 0.15, "r2SCAN_in_the_large_cell": 0.15}, "below_conduction_band_in_HSE06_eV": 2.03}], "levels_of_metastable_charges_between": [{"transition": "(+4/+3)", "above_valence_band_eV": {"HSE06": 0.77}, "below_conduction_band_in_HSE06_eV": 1.76}], "levels_at_or_just_beyond_an_edge_in_HSE06": [{"transition": "(0/-1)", "above_valence_band_eV": {"HSE06": 2.6, "PBE0": 2.98, "r2SCAN": 1.6, "r2SCAN_in_the_large_cell": 1.56}, "below_conduction_band_in_HSE06_eV": -0.07, "below_conduction_band_in_PBE0_eV": 0.23}], "parts_alone": {"Cu_Zn": {"stable_charges_in_HSE06": [1, 0], "charge_transition_levels": [{"transition": "(+1/0)", "above_valence_band_eV": {"HSE06": 0.2, "PBE0": 0.55, "r2SCAN": 0.05, "r2SCAN_in_the_large_cell": 0.06}, "below_conduction_band_in_HSE06_eV": 2.33}], "levels_at_or_just_beyond_an_edge_in_HSE06": [{"transition": "(0/-1)", "above_valence_band_eV": {"HSE06": 2.79, "PBE0": 3.16, "r2SCAN": 1.64, "r2SCAN_in_the_large_cell": 1.6}, "below_conduction_band_in_HSE06_eV": -0.26, "below_conduction_band_in_PBE0_eV": 0.05}]}, "S_O": {"stable_charges_in_HSE06": [2, 0], "charge_transition_levels": [{"transition": "(+2/0)", "above_valence_band_eV": {"HSE06": 0.08, "PBE0": 0.45}, "below_conduction_band_in_HSE06_eV": 2.45}], "levels_of_metastable_charges_between": [{"transition": "(+2/+1)", "above_valence_band_eV": {"HSE06": 0.19, "PBE0": 0.58}, "below_conduction_band_in_HSE06_eV": 2.34}]}}, "states": [{"method": "HSE06", "charge": 6, "stable_for_fermi_levels_eV": null, "net_spin_μB": 1, "structure": "One Cu lies between the sites, with 5 O at 1.90 to 2.32 Å, 4 Zn at 2.57 to 2.73 Å and 1 S at 2.63 Å. One S lies between the sites, with 3 O at 1.51 to 1.59 Å and 1 Cu at 2.63 Å. A 4-fold site of Zn is empty, 1.84 Å from the Cu and 1.10 Å from the S. A 4-fold site of O is empty, 2.21 Å from the Cu and 1.87 Å from the S. The two empty sites are 1.97 Å apart. Those two atoms are 2.63 Å apart. Of the host's other atoms, these have drawn together: Zn–O from 3.23 to 2.21 Å. Of the host's other atoms, these have drawn apart: Zn–O from 1.97 to 2.59 Å, Zn–O from 1.97 to 2.96 Å and Zn–O from 1.98 to 3.14 Å. Its largest moments, in μB, are 0.69 on Cu and 0.11 on O.", "energy_eV": {"HSE06": -3639.772}, "of_which_Kumagai_Oba_correction_eV": 6.322}, {"method": "HSE06", "charge": 5, "stable_for_fermi_levels_eV": null, "net_spin_μB": 0, "structure": "One Cu lies between the sites, with 2 O at 1.78 to 1.86 Å, 1 S at 2.38 Å and 1 Zn at 2.49 Å. One S lies between the sites, with 3 O at 1.51 to 1.58 Å and 1 Cu at 2.38 Å. A 4-fold site of Zn is empty, 1.06 Å from the Cu and 1.41 Å from the S. A 4-fold site of O is empty, 2.64 Å from the Cu and 1.90 Å from the S. The two empty sites are 1.97 Å apart. Those two atoms are 2.38 Å apart. Of the host's other atoms, these have drawn together: Zn–Zn from 3.21 to 2.69 Å and Zn–O from 3.23 to 2.17 Å. Of the host's other atoms, these have drawn apart: Zn–O from 1.97 to 2.81 Å, Zn–O from 1.97 to 2.84 Å and Zn–O from 1.98 to 2.86 Å.", "energy_eV": {"HSE06": -3640.11}, "of_which_Kumagai_Oba_correction_eV": 4.68}, {"method": "HSE06", "charge": 4, "stable_for_fermi_levels_eV": [0.0, 0.22], "net_spin_μB": 1, "structure": "One Cu lies 0.94 Å from a 4-fold site of Zn, with 2 O at 1.81 Å, 1 S at 2.17 Å and 2 Zn at 2.59 to 2.74 Å. One S lies between the sites, with 2 O at 1.57 to 1.60 Å and 1 Cu at 2.17 Å. A 4-fold site of O is empty, 2.55 Å from the Cu and 1.64 Å from the S. Those two atoms are 2.17 Å apart. Of the host's other atoms, these have drawn together: Zn–O from 3.23 to 2.20 Å. Of the host's other atoms, these have drawn apart: Zn–O from 1.98 to 3.31 Å. Its largest moments, in μB, are 0.51 on Cu and 0.20 on S.", "energy_eV": {"HSE06": -3640.192}, "of_which_Kumagai_Oba_correction_eV": 3.085, "nearest_atoms": ["Cu 0.71 -0.96 0.87", "S -0.69 -0.25 -0.63", "O -1.74 -1.39 -0.45", "O -0.13 -0.54 -2.10", "O 1.87 -1.74 -0.28", "O 0.01 -0.65 2.52", "Zn -1.99 2.32 0.51", "Zn 1.95 2.34 0.54", "Zn 1.67 -1.67 3.17", "Zn 3.40 -0.66 0.40", "Zn -0.05 1.34 -3.02"], "next_state_found": {"method": "HSE06", "higher_by_eV": {"HSE06": 0.55}, "net_spin_μB": 1, "structure": "One O lies between the sites, with 1 S at 1.58 Å, 2 Zn at 2.00 to 2.13 Å and 1 O at 2.41 Å. One Cu lies 0.76 Å from a 4-fold site of Zn, with 2 O at 1.81 to 1.83 Å, 1 S at 2.21 Å and 1 Zn at 2.67 Å. One S lies between the sites, with 2 O at 1.57 to 1.58 Å and 1 Cu at 2.21 Å. A 4-fold site of O is empty, 2.31 Å from the O, 2.37 Å from the Cu and 1.64 Å from the S. A 4-fold site of O is empty, 1.06 Å from the O, 4.42 Å from the Cu and 2.56 Å from the S. The two empty sites are 3.24 Å apart. Its largest moments, in μB, are 0.49 on Cu and 0.21 on S."}}, {"method": "HSE06", "charge": 3, "stable_for_fermi_levels_eV": null, "net_spin_μB": 0, "structure": "One S lies between the sites, with 1 O at 1.58 Å, 1 Cu at 2.13 Å and 2 Zn at 2.57 to 2.63 Å. One Cu lies between the sites, with 2 O at 1.77 Å, 1 S at 2.13 Å and 2 Zn at 2.54 to 2.72 Å. A 4-fold site of O is empty, 1.20 Å from the S and 2.62 Å from the Cu. A 4-fold site of Zn is empty, 1.15 Å from the S and 1.05 Å from the Cu. The two empty sites are 1.97 Å apart. Those two atoms are 2.13 Å apart. Of the host's other atoms, these have drawn apart: Zn–O from 1.97 to 2.90 Å.", "energy_eV": {"HSE06": -3639.425}, "of_which_Kumagai_Oba_correction_eV": 1.847}, {"method": "HSE06", "charge": 2, "stable_for_fermi_levels_eV": [0.22, 0.4], "net_spin_μB": 1, "structure": "One S lies between the sites, with 1 O at 1.65 Å, 1 Cu at 2.17 Å and 2 Zn at 2.38 to 2.41 Å. One Cu lies 0.96 Å from a 4-fold site of Zn, with 2 O at 1.82 Å, 1 S at 2.17 Å and 2 Zn at 2.59 to 2.72 Å. A 4-fold site of O is empty, 1.02 Å from the S and 2.53 Å from the Cu. Those two atoms are 2.17 Å apart. Of the host's other atoms, these have drawn apart: Zn–O from 1.97 to 2.96 Å. Its largest moments, in μB, are 0.56 on Cu and 0.18 on S.", "energy_eV": {"HSE06": -3639.751}, "of_which_Kumagai_Oba_correction_eV": 0.878, "nearest_atoms": ["S 0.19 -0.61 -0.40", "Cu 0.64 1.15 0.79", "O 1.80 -0.84 -0.61", "O 0.78 2.47 -0.45", "O 0.78 0.45 2.47", "Zn -0.75 -0.52 -2.62", "Zn -0.76 -2.66 0.35", "Zn -2.77 0.61 0.39", "Zn 0.80 2.40 3.06", "Zn -0.89 3.33 0.23"], "next_state_found": {"method": "HSE06", "higher_by_eV": {"HSE06": 0.75}, "net_spin_μB": 3, "structure": "One Cu lies 0.41 Å from a 4-fold site of Zn, with 3 O at 1.87 to 1.90 Å and 1 S at 2.23 Å. One S lies on a 4-fold site of O, with 1 Cu at 2.23 Å and 3 Zn at 2.30 Å. Those two atoms are 2.23 Å apart. Its largest moments, in μB, are 0.91 on Cu, 0.46 on S, 0.26 on O, 0.18 on O and 0.18 on O."}}, {"method": "HSE06", "charge": 1, "stable_for_fermi_levels_eV": [0.4, 0.5], "net_spin_μB": 2, "structure": "One Cu lies 0.42 Å from a 4-fold site of Zn, with 3 O at 1.88 to 1.90 Å and 1 S at 2.24 Å. One S lies on a 4-fold site of O, with 1 Cu at 2.24 Å and 3 Zn at 2.29 Å. Those two atoms are 2.24 Å apart. Its largest moments, in μB, are 0.90 on Cu, 0.37 on S, 0.24 on O, 0.15 on O and 0.15 on O.", "energy_eV": {"HSE06": -3639.356}, "of_which_Kumagai_Oba_correction_eV": 0.276, "nearest_atoms": ["Cu 0.04 0.02 -1.12", "S -0.04 -0.02 1.12", "O 1.57 -1.03 -1.40", "O -0.11 1.87 -1.40", "O -1.59 -0.92 -1.38", "Zn 1.79 -1.11 1.96", "Zn -1.88 -1.09 1.96", "Zn -0.06 2.11 1.96"], "next_state_found": {"method": "HSE06", "higher_by_eV": {"HSE06": 0.47}, "net_spin_μB": 0, "structure": "One Cu lies 0.53 Å from a 4-fold site of Zn, with 3 O at 1.81 to 2.18 Å and 1 S at 2.15 Å. One S lies on a 4-fold site of O, with 1 Cu at 2.15 Å and 3 Zn at 2.30 to 2.35 Å. Those two atoms are 2.15 Å apart."}}, {"method": "HSE06", "charge": 0, "stable_for_fermi_levels_eV": [0.5, 2.53], "net_spin_μB": 1, "structure": "One Cu lies 0.42 Å from a 4-fold site of Zn, with 3 O at 1.90 to 2.12 Å and 1 S at 2.22 Å. One S lies on a 4-fold site of O, with 1 Cu at 2.22 Å and 3 Zn at 2.25 to 2.26 Å. Those two atoms are 2.22 Å apart. Its largest moments, in μB, are 0.70 on Cu and 0.12 on S.", "energy_eV": {"HSE06": -3638.855}, "of_which_Kumagai_Oba_correction_eV": 0, "nearest_atoms": ["Cu 0.07 0.04 -1.11", "S -0.07 -0.04 1.11", "O -0.16 1.90 -1.43", "O 1.57 -1.09 -1.44", "O -1.74 -1.01 -1.46", "Zn 1.71 -1.12 1.95", "Zn -0.11 2.05 1.95", "Zn -1.89 -1.10 1.91"]}, {"method": "HSE06", "charge": -1, "stable_for_fermi_levels_eV": null, "net_spin_μB": 0, "structure": "One S lies on a 4-fold site of O, with 1 Cu at 2.23 Å and 3 Zn at 2.23 to 2.24 Å. One Cu lies 0.42 Å from a 4-fold site of Zn, with 3 O at 2.07 to 2.08 Å and 1 S at 2.23 Å. Those two atoms are 2.23 Å apart.", "energy_eV": {"HSE06": -3636.252}, "of_which_Kumagai_Oba_correction_eV": 0.094}], "search": {"charges_tried": [-3, -2, -1, 0, 1, 2, 3, 4, 5, 6, 7], "r2SCAN_relaxations_in_the_small_cell": 592, "r2SCAN_relaxations_in_the_main_cell": 66, "HSE06_relaxations": 31}, "host_crystal": {"lattice": "relaxed in r²SCAN", "primitive_cell_Å": ["3.2351 0.0000 0.0000", "-1.6176 2.8017 0.0000", "0.0000 0.0000 5.2112"], "atoms_Å": ["Zn 0.0000 1.8678 5.2096", "Zn 1.6176 0.9339 2.6040", "O 0.0000 1.8678 1.9767", "O 1.6176 0.9339 4.5823"], "static_permittivity_in_r2SCAN_xx_yy_zz": [8.8, 8.8, 9.7], "supercells": {"small": {"atoms": 72, "nearest_image_Å": 10}, "main": {"atoms": 140, "nearest_image_Å": 12.4, "matrix": [[2, 4, -1], [1, -3, -1], [-4, -3, -1]], "k_point": [0.23, -0.23, 0.25]}, "large": {"atoms": 280, "nearest_image_Å": 16}}}, "notes_on_the_results": {"notes_with_values_in_HSE06_unless_they_name_another_method": ["Cu_Zn–S_O(+4) has a charge correction of 3.1 eV, so its energy is less sure.", "Cu_Zn–S_O(+4) fits a point charge poorly, so its correction may be off by 0.2 eV, by a rough estimate.", "In HSE06, for Fermi levels from 0.00 to 0.30 eV, the atoms of Cu_Zn–S_O are lowest at the charge +5, by up to 0.47 eV, with an atom on or near another's site. That is taken as another defect and isn't counted, so the charges that are given as stable there are only metastable. There: One Cu lies between the sites, with 2 O at 1.93 to 2.15 Å, 1 S at 2.12 Å and 2 Zn at 2.47 to 2.50 Å. One S lies 0.98 Å from a 4-fold site of Zn, with 3 O at 1.51 to 1.57 Å and 1 Cu at 2.12 Å. A 4-fold site of O is empty, 1.52 Å from the Cu and 2.00 Å from the S. Those two atoms are 2.12 Å apart. Of the host's other atoms, these have drawn apart: Zn–O from 1.97 to 2.59 Å, Zn–O from 1.98 to 3.23 Å and Zn–O from 1.97 to 2.56 Å.", "S_O(+2) has more of the host's atoms off their sites than at 0, so its further carriers may be held by the rearranged host as much as by the defect."]}, "run_times": ["search of many r²SCAN relaxations, four at a time, in the small cell, 13 runs (72 atoms): 454 to 1,995 s each on 16 vCPUs (AMD EPYC).", "r²SCAN relaxation, in the main cell, 72 runs: 40 to 397 s each on 8 vCPUs (AMD EPYC, Intel Xeon).", "HSE06 band edges, in the primitive cell (4 atoms): 8 s on 32 vCPUs (AMD EPYC).", "r²SCAN band edges, in the primitive cell, 2 runs (4 atoms): 5 to 10 s each on 32 vCPUs (AMD EPYC).", "HSE06 relaxation, in the main cell, 32 runs: 5 to 31 s each on one H100.", "r²SCAN relaxation, in the large cell: 57 s on 32 vCPUs (AMD EPYC).", "r²SCAN relaxation, in the large cell, 6 runs: 7 to 18 s each on one H100.", "PBE0 relaxation, in the main cell, 7 runs: 5 to 11 s each on one H100.", "PBE0 band edges, in the primitive cell (4 atoms): 7 s on 32 vCPUs (AMD EPYC)."]}